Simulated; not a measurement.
{"material": "amorphous SiO₂/largely crystalline HfO₂ with an oxide layer of 75% Mg and 25% La", "family": "dipole layers between amorphous silica and largely crystalline hafnia", "design": {"dopant": "La", "codopant": "Mg", "share": 75}, "added_cations_1e14_per_cm2": {"La": 1.81, "Mg": 5.44}, "method": "Learned potentials made this structure. NEP89 quenched the two films, and PET-MAD relaxed them, and then, with every mass set to 25 u, melted the middle of the stack at 5000 K, held it at 3200 K for 4.5 ps, cooled it to 1400 K in 9 ps and then to 100 K, and relaxed it. r²SCAN at 500 eV (PAW, Γ point, dipole correction) then relaxed it for up to 12 steps, towards 0.12 eV/Å. Atoms tagged 0 stayed where the potentials put them, and those tagged 2 moved as one body. The undoped stacks' and crystalline oxides' values were calculated beforehand in the DFT code, with the same PAW files. A threshold shift is the vacuum step of a blank, which is the same stack with a layer of HfO₂, less this stack's.", "check_against_measurements": "This method missed its check: for six elements, differences between mean shifts were 0.32 V off, where 0.25 was allowed and predicting no change gives 0.44. That supports a large change's direction, and not its size. The other quantities are unchecked.", "limits": "There is no silicon channel, gate metal or fixed charge, and the layer was put at the interface by hand. The potentials have no explicit long-range electrostatics. PET-MAD's energies favour large dipoles more than r²SCAN's do, so it probably exaggerates differences between layers. The slab's free faces can set its gap. The melt's height is fixed by an assumed volume for each oxide, which the added thickness mostly repeats.", "note": "This is one small glass. Its step scatters from glass to glass by 0.6 to 1.2 V, depending on the layer, so only the mean of many is a prediction. A state's shares are as the DFT code divides it among the atoms, and another division would give other shares.", "zero_of_the_shifts": "The blank only adds HfO₂ to HfO₂, which should shift nothing, yet its vacuum step lies 0.26 ± 0.05 V from that of the stack with no layer, for an unknown cause. So the zero of these shifts is unsure by about that much, and those from the blank were mostly more negative than the measured ones.", "threshold_shift_of_all_cells_V": {"mean": -0.414, "standard_error": 0.083, "cells": 127, "mean_from_the_stack_with_no_layer": -0.152}, "r2SCAN": {"vacuum_step_hafnia_less_silica_eV": -0.843, "slab_gap_eV": 4.083, "highest_filled_state_shares": {"O": 0.96, "Si": 0.01, "Hf": 0.02, "La": 0.0, "Mg": 0.01}, "lowest_empty_state_shares": {"O": 0.6, "Si": 0.33, "Hf": 0.02, "La": 0.02, "Mg": 0.03}, "threshold_shift_V": -0.539, "largest_force_left_eV_per_angstrom": 0.069, "dopants": {"La": {"effective_coordination_number": 6.06, "oxygen_bond_angstrom": 2.483, "share_of_its_oxygens_on_Si": 0.85, "share_of_its_oxygens_on_Hf": 0.38}, "Mg": {"effective_coordination_number": 4.12, "oxygen_bond_angstrom": 2.003, "share_of_its_oxygens_on_Si": 0.48, "share_of_its_oxygens_on_Hf": 0.7}}, "Si_O_Si_bridges": 36, "oxygens_on_one_Si": 23, "O_O_bonds": 0}, "structure_from_the_learned_potentials": {"cell_angstrom": [10.5, 10.5, 28.0], "elements": "O O O O O O O O Si O Si O O O Si O Si O O Si O Si O O Si Si Si O O O Si O O O Si O Si O O O Si O O O O O O O O Si Si Si Si O Si O O O O Si O O Si O Si O Si O O O Si Si Hf O O Hf Hf O O O O Hf O O O O O Hf O Hf O O O O Hf O O Hf O Hf O Hf O O O O O O Hf O O O O Hf Hf Hf O Hf O O Hf O O O Hf O Hf O O O Hf Hf O O Hf O Hf O O O Hf O Hf O La La O O O Mg O O Mg O Mg Mg O O Mg O Mg", "tags": "00101010110110110010100000011110010101010110100010100010111100111010101121212222121221211112112121121212221122221211212211212212212211211112121111111111111111111", "positions_angstrom": [[5.346, 7.885, 5.424], [6.791, 5.822, 5.824], [6.636, 0.887, 10.342], [0.037, 2.566, 6.64], [8.509, 7.775, 11.332], [3.437, 4.273, 8.058], [8.388, 8.216, 14.101], [1.665, 0.792, 5.671], [3.955, 8.307, 15.407], [6.457, 2.305, 12.67], [1.586, 2.216, 6.434], [7.552, 5.315, 10.008], [1.819, 9.878, 10.461], [2.336, 8.826, 7.17], [7.892, 0.808, 9.387], [1.605, 3.415, 9.739], [7.77, 0.373, 6.272], [4.191, 5.452, 5.8], [8.347, 0.548, 15.294], [1.474, 7.513, 7.646], [3.814, 3.204, 12.656], [8.383, 5.905, 6.094], [7.542, 0.557, 7.868], [5.347, 9.317, 7.62], [9.937, 8.491, 5.884], [5.214, 8.133, 8.734], [2.143, 9.734, 5.809], [4.59, 5.454, 18.018], [4.473, 0.784, 12.007], [3.976, 8.457, 9.708], [2.528, 2.693, 15.675], [5.153, 6.782, 7.819], [8.458, 3.424, 7.959], [1.845, 1.648, 11.983], [2.932, 2.97, 8.873], [5.16, 8.811, 14.496], [5.375, 6.476, 6.222], [5.637, 0.935, 15.335], [8.534, 5.994, 7.719], [9.296, 0.49, 18.422], [9.028, 3.075, 6.461], [9.792, 2.388, 16.605], [10.028, 4.855, 9.365], [8.937, 9.77, 5.973], [2.375, 7.82, 11.842], [9.098, 7.178, 5.347], [3.725, 9.862, 5.368], [1.899, 6.135, 6.866], [9.335, 0.947, 9.877], [8.52, 4.809, 8.829], [7.255, 6.776, 10.895], [2.922, 4.879, 6.628], [5.168, 9.394, 5.991], [10.449, 7.977, 7.338], [6.131, 0.882, 11.941], [0.84, 8.941, 5.104], [6.418, 7.761, 9.825], [10.242, 3.772, 11.738], [3.003, 1.554, 14.659], [0.558, 4.396, 10.497], [6.382, 10.398, 5.558], [2.355, 1.893, 7.82], [2.449, 8.437, 10.29], [3.844, 2.33, 10.043], [9.606, 1.499, 15.158], [8.192, 1.866, 5.764], [3.414, 2.041, 11.622], [2.261, 3.598, 5.836], [1.676, 7.442, 9.233], [8.988, 4.465, 5.609], [1.478, 6.543, 12.423], [9.317, 8.266, 12.698], [4.03, 2.379, 22.47], [1.577, 7.513, 19.26], [2.741, 4.132, 22.84], [6.856, 9.851, 14.742], [1.365, 4.131, 21.37], [0.242, 9.381, 21.074], [8.022, 5.874, 20.88], [8.017, 9.376, 20.879], [1.283, 9.318, 17.404], [4.027, 9.379, 22.471], [6.834, 10.221, 12.756], [5.496, 5.88, 21.073], [5.181, 7.629, 22.892], [9.25, 7.896, 18.86], [2.769, 9.379, 20.888], [5.836, 4.13, 16.999], [4.044, 7.651, 19.046], [5.006, 2.525, 14.227], [4.7, 2.764, 17.96], [7.987, 7.628, 22.832], [1.575, 0.688, 19.235], [0.433, 0.515, 15.367], [1.364, 7.632, 21.372], [4.301, 6.763, 15.843], [2.736, 0.629, 22.842], [7.948, 9.407, 18.723], [6.764, 7.579, 19.209], [4.032, 5.879, 22.468], [6.872, 0.674, 19.189], [6.616, 4.13, 21.365], [6.983, 4.206, 19.137], [10.427, 7.632, 22.896], [5.183, 4.13, 22.893], [2.739, 7.632, 22.844], [2.058, 2.087, 17.119], [6.97, 6.013, 17.006], [9.275, 9.379, 22.463], [2.772, 5.883, 20.887], [0.245, 2.381, 21.074], [5.491, 9.381, 21.075], [1.313, 3.648, 15.185], [9.277, 2.38, 22.464], [8.241, 2.489, 18.66], [3.108, 2.203, 18.895], [5.178, 0.63, 22.895], [2.905, 9.292, 18.716], [7.985, 0.632, 22.828], [10.426, 0.63, 22.892], [2.766, 5.86, 18.769], [9.728, 2.374, 13.841], [7.988, 4.132, 22.841], [10.109, 9.693, 12.462], [6.608, 0.631, 21.363], [8.019, 2.388, 20.88], [0.526, 0.635, 17.446], [0.248, 5.882, 21.079], [10.43, 4.128, 22.894], [6.898, 9.04, 16.967], [1.362, 0.631, 21.37], [9.277, 5.878, 22.466], [1.385, 5.633, 11.089], [9.543, 6.39, 16.965], [6.611, 7.631, 21.362], [6.232, 3.916, 14.956], [5.41, 7.4, 17.612], [4.083, 0.407, 18.722], [9.43, 4.234, 18.366], [2.77, 2.377, 20.888], [8.277, 6.012, 18.668], [5.493, 2.381, 21.075], [10.342, 4.539, 16.489], [2.026, 4.042, 19.246], [1.798, 10.07, 13.516], [8.046, 4.141, 13.034], [6.833, 6.049, 12.257], [4.103, 8.996, 16.917], [3.814, 3.728, 15.701], [2.81, 5.545, 15.332], [0.021, 7.152, 12.905], [2.49, 8.441, 14.81], [0.955, 3.255, 13.198], [9.137, 4.93, 14.952], [0.366, 7.591, 17.735], [8.323, 6.674, 15.436], [2.051, 5.648, 13.591], [1.604, 5.746, 17.02], [5.636, 0.965, 17.498], [7.074, 2.506, 17.159], [0.33, 0.436, 10.953]]}, "structure_after_r2SCAN": {"cell_angstrom": [10.5, 10.5, 28.0], "elements": "O O O O O O O O Si O Si O O O Si O Si O O Si O Si O O Si Si Si O O O Si O O O Si O Si O O O Si O O O O O O O O Si Si Si Si O Si O O O O Si O O Si O Si O Si O O O Si Si Hf O O Hf Hf O O O O Hf O O O O O Hf O Hf O O O O Hf O O Hf O Hf O Hf O O O O O O Hf O O O O Hf Hf Hf O Hf O O Hf O O O Hf O Hf O O O Hf Hf O O Hf O Hf O O O Hf O Hf O La La O O O Mg O O Mg O Mg Mg O O Mg O Mg", "tags": "00101010110110110010100000011110010101010110100010100010111100111010101121212222121221211112112121121212221122221211212211212212212211211112121111111111111111111", "positions_angstrom": [[5.346, 7.885, 5.424], [6.791, 5.822, 5.824], [6.646, 0.803, 10.234], [0.037, 2.566, 6.64], [8.624, 7.69, 11.196], [3.437, 4.273, 8.058], [8.51, 8.067, 13.926], [1.665, 0.792, 5.671], [4.176, 8.086, 15.085], [6.572, 2.14, 12.524], [1.586, 2.216, 6.434], [7.557, 5.27, 10.017], [1.902, 9.819, 10.574], [2.336, 8.826, 7.17], [7.952, 0.745, 9.367], [1.575, 3.345, 9.689], [7.77, 0.373, 6.272], [4.191, 5.452, 5.8], [8.573, 0.229, 15.149], [1.474, 7.513, 7.646], [4.016, 3.105, 12.565], [8.383, 5.905, 6.094], [7.542, 0.557, 7.868], [5.347, 9.317, 7.62], [9.937, 8.491, 5.884], [5.214, 8.133, 8.734], [2.143, 9.734, 5.809], [4.891, 5.264, 17.673], [4.539, 0.656, 11.89], [3.987, 8.448, 9.696], [2.694, 2.462, 15.357], [5.153, 6.782, 7.819], [8.458, 3.424, 7.959], [1.939, 1.618, 11.914], [2.932, 2.97, 8.873], [5.211, 8.781, 14.104], [5.375, 6.476, 6.222], [5.893, 0.75, 15.146], [8.534, 5.994, 7.719], [9.62, 0.259, 18.141], [9.028, 3.075, 6.461], [10.004, 2.152, 16.353], [10.057, 4.899, 9.278], [8.937, 9.77, 5.973], [2.49, 7.673, 11.79], [9.098, 7.178, 5.347], [3.725, 9.862, 5.368], [1.899, 6.135, 6.866], [9.395, 0.872, 9.853], [8.52, 4.809, 8.829], [7.291, 6.764, 10.869], [2.922, 4.879, 6.628], [5.168, 9.394, 5.991], [10.449, 7.977, 7.338], [6.201, 0.723, 11.821], [0.84, 8.941, 5.104], [6.432, 7.746, 9.813], [10.2, 3.729, 11.592], [3.269, 1.267, 14.462], [0.556, 4.369, 10.396], [6.382, 10.398, 5.558], [2.355, 1.893, 7.82], [2.485, 8.377, 10.287], [3.886, 2.316, 9.987], [9.766, 1.244, 14.906], [8.192, 1.866, 5.764], [3.515, 1.971, 11.562], [2.261, 3.598, 5.836], [1.668, 7.443, 9.229], [8.988, 4.465, 5.609], [1.563, 6.403, 12.344], [9.452, 8.166, 12.552], [4.393, 2.148, 22.122], [1.903, 7.291, 18.901], [3.104, 3.901, 22.492], [7.018, 9.634, 14.53], [1.728, 3.9, 21.022], [0.606, 9.151, 20.725], [8.386, 5.644, 20.531], [8.38, 9.145, 20.531], [1.601, 9.116, 17.05], [4.39, 9.148, 22.122], [6.984, 10.059, 12.545], [5.859, 5.649, 20.724], [5.544, 7.398, 22.543], [9.595, 7.715, 18.48], [3.132, 9.149, 20.539], [6.238, 3.939, 16.847], [4.378, 7.446, 18.737], [5.19, 2.344, 14.107], [4.987, 2.584, 17.639], [8.35, 7.397, 22.483], [1.898, 0.449, 18.901], [0.662, 0.342, 15.05], [1.727, 7.401, 21.024], [4.692, 6.577, 15.455], [3.099, 0.399, 22.493], [8.253, 9.183, 18.384], [7.108, 7.366, 18.878], [4.396, 5.648, 22.12], [7.193, 0.428, 18.86], [6.979, 3.9, 21.017], [7.317, 4.007, 18.786], [10.79, 7.401, 22.547], [5.546, 3.899, 22.544], [3.102, 7.401, 22.495], [2.267, 1.904, 16.832], [7.315, 5.83, 16.715], [9.638, 9.148, 22.114], [3.136, 5.652, 20.538], [0.608, 2.151, 20.726], [5.854, 9.151, 20.727], [1.418, 3.301, 14.858], [9.64, 2.15, 22.115], [8.637, 2.235, 18.303], [3.396, 1.986, 18.546], [5.542, 0.4, 22.546], [3.225, 9.08, 18.372], [8.349, 0.401, 22.48], [10.789, 0.4, 22.544], [3.08, 5.641, 18.431], [9.735, 2.112, 13.579], [8.352, 3.902, 22.492], [10.241, 9.574, 12.371], [6.972, 0.4, 21.014], [8.382, 2.158, 20.531], [0.821, 0.4, 17.126], [0.611, 5.652, 20.731], [10.793, 3.898, 22.546], [7.134, 8.777, 16.638], [1.725, 0.4, 21.022], [9.64, 5.648, 22.117], [1.449, 5.552, 10.978], [9.882, 6.189, 16.631], [6.974, 7.4, 21.014], [6.443, 3.735, 14.801], [5.716, 7.198, 17.286], [4.39, 0.202, 18.373], [9.754, 4.041, 18.045], [3.134, 2.146, 20.54], [8.638, 5.836, 18.344], [5.856, 2.151, 20.726], [10.619, 4.328, 16.165], [2.345, 3.826, 18.917], [2.122, 9.842, 13.297], [8.065, 4.03, 12.859], [6.888, 6.062, 12.247], [4.353, 8.744, 16.598], [3.92, 3.536, 15.398], [3.154, 5.382, 15.036], [0.118, 7.026, 12.8], [2.658, 8.096, 14.599], [0.894, 3.08, 12.987], [9.355, 4.713, 14.669], [0.729, 7.379, 17.34], [8.599, 6.492, 15.172], [2.106, 5.437, 13.459], [1.922, 5.503, 16.694], [5.949, 0.809, 17.232], [7.401, 2.252, 16.882], [0.372, 0.408, 10.992]]}, "run_times": ["melt and quench of 2 cells with the learned potential PET-MAD, 64 runs (161 atoms): 1,964 to 5,217 s each on 4 vCPUs (AMD EPYC, Intel Xeon).", "r²SCAN relaxation, 127 runs (161 atoms): 102 to 968 s each on 16 vCPUs (AMD EPYC, Intel Xeon).", "HSE06 single point, 4 runs (161 atoms): 380 to 702 s each on 16 vCPUs (AMD EPYC, Intel Xeon)."]}